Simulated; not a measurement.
{"formula": "NaAuO2", "space_group": "Cmcm", "property": "effective masses", "method": {"name": "r²SCAN without spin–orbit coupling or phonons, as the bare bands' conductivity masses, averaged over each edge's carriers at 300 K", "program": "The DFT code and BoltzTraP2 26.3.1", "known_error": "We have no test on the edges of a gap that may lie between d levels, whose masses depend strongly on the functional."}, "notes": ["A carrier's mass is the harmonic mean over directions.", "The distance to the next band is the least at one k-point, among the states within 0.1 eV of the edge.", "Spin–orbit coupling on its heavy atoms can change the masses markedly.", "Coordinates of k are in the reciprocal axes of the conventional cell.", "The remaining notes are on the crystal's structure and ground state.", "A real form can lie above another if it is made at high pressure or temperature. DFT can also misrank two forms, as r²SCAN puts rutile above anatase, and hcp Co above bcc.", "In our tests on compounds of Rh, Ir, Pd, Pt or Au with oxygen or a halogen, the gap in r²SCAN was typically 30 to 50% narrower than HSE06's, which may itself be too wide."], "caution": "Some of these results are doubtful; see the notes after them.", "structure": {"cell": {"a": 3.549, "b": 11.238, "c": 5.885}, "sites": [["Na", "4c", 0, 0.2163, 0.25], ["Au", "4c", 0, 0.4967, 0.25], ["O", "8f", 0, 0.3786, 0.5069]], "relaxed_in": "r²SCAN", "starting_structure": "a calculated one from the Materials Project"}, "values": {"electron_mass_mₑ": 0.82, "electron_masses_by_direction_mₑ": {"along c": 0.47, "along b": 0.82, "along a": 3.2}, "electron_density_of_states_mass_mₑ": 1.7, "effective_density_of_conduction_states_at_300_K_per_cm3": 5.4e+19, "conduction_bottom_at": "near k = (0, 1, 0.47)", "distance_to_the_next_conduction_band_eV": 0.0, "hole_mass_mₑ": 2.2, "hole_masses_by_direction_mₑ": {"along c": 1.3, "along a": 3.0, "along b": 4.5}, "hole_density_of_states_mass_mₑ": 2.6, "effective_density_of_valence_states_at_300_K_per_cm3": 1.1e+20, "valence_top_at": "Γ", "distance_to_the_next_valence_band_eV": 0.01}, "ground_state": {"method": "r²SCAN", "program": "dft", "energy_above_hull_meV_per_atom": 51, "magnetic_order": "none"}, "notes_on_the_results": {"notes": ["The gap of these bands, 1.48 eV, is well under HSE06's with spin–orbit coupling, 2.87, so their edges may be other states than the real ones, or have other shapes.", "The remaining notes are on the crystal's structure and ground state.", "The crystal lies 51 meV per atom above another structure of this formula, one built by analogy with a form of NaAuSe₂, in space group P2_1/c."]}, "run_times": {"this_property": ["r²SCAN single point with band energies, 2 runs (8 atoms, 80 k-points): 7 s (bands at 1 k-point) and 11 s (bands at 99 k-points) on 4 vCPUs (AMD EPYC).", "r²SCAN single point with band energies, 4 runs (8 atoms, 80 k-points): from 7 s to 10 s (both of those: bands at 320 k-points) on 16 vCPUs (AMD EPYC), summing to 34 s.", "BoltzTraP2, band interpolation and Boltzmann transport (8 atoms, 4 bands, 597 irreducible k-points): 7 s on 4 vCPUs (AMD EPYC).", "Together these used 11 vCPU-minutes."]}}